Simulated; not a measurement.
{"formula": "SbAsTe3", "space_group": "C2/m", "property": "orbital make-up of the electronic states", "method": {"name": "r²SCAN+rVV10, with Löwdin's projections of the states", "program": "our DFT code", "known_error": "In our tests on 61 crystals, our DFT code and VASP agreed within 0.05 eV on a centre and 1 point on a share nine times in ten, but another choice of orbitals often changes a share by 10 to 60% of itself, and typically moves a centre by 0.1 eV, or by 0.3 for an early metal's d and 0.7 for a metal's p."}, "notes": ["Our DFT code projects the states on free atoms' orbitals, made orthogonal by Löwdin's method, and our own script averages over energy, so counts and shares are approximate.", "A shell's centre is the mean energy of the middle 80% of its filled states, over all its element's atoms, and its marks are the means around their 10% and 90% points. Its count includes its share of the bonds, so a formally empty shell has one too.", "Energies are from the valence-band top, and states are counted down to −17 eV. A shell may have gaps between its marks, so its centre is a mean and needn't be a level. Weight in a distant band can pull a mark far out, and the centre too.", "The shares of the highest filled and the lowest empty state are means over any states that are degenerate with them. Those within 0.3 eV can differ, since a flatter band nearby can outweigh that state.", "The rest of the states lies in shells that aren't named, such as most elements' outer s, or in no orbital, as between the atoms.", "These states are calculated without spin–orbit coupling, which would split Sb 5p and Te 5p, and could mix or swap the make-up of the band edges.", "The remaining notes are on the crystal's structure and ground state.", "The ground state's two gaps alone don't show whether spin–orbit coupling has inverted the bands.", "Without spin–orbit coupling, a narrow gap in r²SCAN+rVV10 of a compound of Sb, Te, Hg or Tl can be too wide as well as too narrow.", "With spin–orbit coupling a gap in r²SCAN+rVV10 is usually too narrow, unless the bands are inverted, so it needn't be nearer the real one than the gap without."], "structure": {"cell": {"a": 14.741, "b": 4.152, "c": 10.345, "beta": 96.65}, "sites": [["Sb", "4i", 0.1983, 0, 0.1414], ["As", "4i", 0.3797, 0, 0.5553], ["Te", "4i", 0.0321, 0, 0.3025], ["Te", "4i", 0.2203, 0, 0.6519], ["Te", "4i", 0.3809, 0, 0.0455]], "relaxed_in": "r²SCAN+rVV10", "starting_structure": "a calculated one, made by putting other elements into a structure from the Materials Project or the Crystallography Open Database and relaxing it with the learned potential PET-OMat"}, "values": {"filled_shells": {"Sb 5s": {"electrons_per_atom": 1.9, "centre_eV": -8.86, "lower_mark_eV": -12.5, "upper_mark_eV": -1.5}, "Sb 5p": {"electrons_per_atom": 2.7, "centre_eV": -4.1, "lower_mark_eV": -9.8, "upper_mark_eV": -1.9}, "As 4s": {"electrons_per_atom": 1.9, "centre_eV": -10.97, "lower_mark_eV": -13.7, "upper_mark_eV": -4.3}, "As 4p": {"electrons_per_atom": 3.1, "centre_eV": -3.89, "lower_mark_eV": -8.8, "upper_mark_eV": -1.8}, "Te 5s": {"electrons_per_atom": 1.9, "centre_eV": -11.18, "lower_mark_eV": -13.2, "upper_mark_eV": -6.9}, "Te 5p": {"electrons_per_atom": 4.2, "centre_eV": -2.78, "lower_mark_eV": -6.2, "upper_mark_eV": -0.8}}, "shares_within_0.3_eV_of_the_valence_band_top_percent": {"Te 5p": 77, "Sb 5s": 12, "As 4p": 4, "Sb 5p": 3, "As 4s": 1, "Te 5s": 1, "the rest": 2}, "shares_within_0.3_eV_of_the_conduction_band_bottom_percent": {"Te 5p": 34, "As 4p": 30, "Sb 5p": 22, "Te 5s": 6, "As 4s": 2, "Sb 5s": 1, "the rest": 5}, "shares_of_the_highest_filled_state_percent": {"Te 5p": 75, "Sb 5s": 15, "Sb 5p": 2, "As 4p": 2, "As 4s": 2, "Te 5s": 1, "the rest": 3}, "shares_of_the_lowest_empty_state_percent": {"Sb 5p": 36, "Te 5p": 33, "As 4p": 18, "Te 5s": 5, "As 4s": 3, "the rest": 4}}, "ground_state": {"method": "r²SCAN+rVV10", "program": "our DFT code", "energy_above_hull_meV_per_atom": 16, "magnetic_order": "none"}, "notes_on_the_results": {"notes": ["The remaining notes are on the crystal's structure and ground state.", "Another structure of this formula, one from Alexandria in space group Pnma, lies 6 meV per atom below the crystal."]}, "run_times": {"this_property": ["Our DFT code, r²SCAN+rVV10 single point with density of states (10 atoms, 192 k-points, 1,176-point k-mesh for the density of states): 84 s on 16 vCPUs (AMD EPYC)."]}}